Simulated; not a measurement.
{"guest": "Ti", "face": "CsCl-type RuSi(110)", "about": "Ti in place of Si, from the face inwards. That bears on whether it gathers at the face of a growing film of RuSi, or is buried in it. The face was cut from the crystal with a = 2.93 Å, with Ru and Si outermost.", "method": "Plane-wave PAW DFT in VASP 6.6.1, with its usual datasets at 450 eV. rev-vdW-DF2 made the structures, from the proposals of the learned potential PET-MAD. RPBE, BEEF-vdW and r²SCAN+rVV10 are single points on those, with all lengths scaled to each one's own lattice. The face is an ideal one, in a small cell with no other defect, and energies are electronic unless they say otherwise. The slab is Ru36Si36, 10.4 Å thick with its lowest 24 atoms held, in a cell of 0.73 nm² by 23.9 Å. Its k-mesh is 3×3 for structures and 4×4 shifted for energies, which are extrapolated from a Gaussian smearing of 0.2 eV, and have a dipole correction. The slab's runs have no spin, and each state was tested for a magnet from one start in rev-vdW-DF2. Against rev-vdW-DF2's, lengths are +0.6% in RPBE, +0.3% in BEEF-vdW, -0.6% in r²SCAN+rVV10. The guest is counted from solid Ti, and the atom that it replaces from solid Si, which needn't be in equilibrium with this compound.", "search": "One Si atom was replaced in each of 3 of its planes. At each site, PET-MAD relaxed 32 starts up to 1.5 Å off the site, and DFT the lowest one or two that stayed within 2.4 Å of it and left the other atoms on theirs. Any structure in which whole planes of the film had slid was set aside, even if lower, since these values are for the unfaulted film. The guest may be lower between the atoms, on top of the face, or where a neighbour has filled the site, none of which is sought here, and nor is any barrier.", "known_errors": ["Our check against measurements, mostly quoted ones, had only lone atoms in pure metals, with no halogen and only two on a lattice site. It added the interstitials' zero-point energies. For the deepest H's energy against the enthalpy of solution in the bulk, in 14 cases (H), rev-vdW-DF2 was off by a mean 0.11 eV (24% of their mean size), and by 21% in the changes between them, which met our mark. The first figure is 42% in RPBE, 52% in BEEF-vdW and 23% in r²SCAN+rVV10. For the face's state against the deepest, beside the enthalpy of segregation, in 15 cases (C, S, Si and H), rev-vdW-DF2 was off by a mean 0.29 eV (23% of their mean size), and by 56% in the changes between them, which missed our mark. The first figure is 25% in RPBE, 25% in BEEF-vdW and 30% in r²SCAN+rVV10. Those on a lattice site were off by 0.70 eV (50%) and 0.75 eV (79%), against measurements that we had marked beforehand as weak.", "In random samples, the differences between a case's states and tops moved by a mean 0.01 eV (1% of their mean size) and at most 0.10 eV, in 174 cases, with two more k-points each way in rev-vdW-DF2. Lone atoms' formation energies then moved by a mean 0.01 eV (1% of their mean size) and at most 0.14 eV, in 171 cases. The Bader charges' grid wasn't tested.", "Our DFT code, a second code with its own datasets, differed on the energies between states and tops by a mean 0.02 eV (1% of their mean size) and at most 0.14 eV, in 122 cases, and in r²SCAN+rVV10 by a mean 0.02 eV (1% of their mean size) and at most 0.15 eV, in 122 cases. It didn't repeat the formation energies.", "On lattice sites, a larger slab moved those differences in rev-vdW-DF2 by a mean 0.11 eV (13% of their mean size) and at most 0.53 eV, in 18 cases, and the formation energies by a mean 0.09 eV (5% of their mean size) and at most 0.59 eV, in 20 cases.", "Between the atoms, a larger slab moved those differences in rev-vdW-DF2 by a mean 0.08 eV (4% of their mean size) and at most 0.37 eV, in 9 cases, and the formation energies by a mean 0.05 eV (4% of their mean size) and at most 0.20 eV, in 9 cases.", "With three times the starts, on the same potential, 1 of 119 states and 1 of 15 tops were new or over 0.05 eV lower."], "sites": [{"site_under_the_outermost_atoms_Å": 0.0, "the_guest_lies": "in the site", "formation_energy_eV": {"rev-vdW-DF2": -0.43, "RPBE": -0.38, "BEEF-vdW": -0.41, "r²SCAN+rVV10": -0.49, "range": "0.11 eV, 26% of their mean size", "signs": "agree"}, "energy_over_that_at_4.2_Å_eV": {"rev-vdW-DF2": 0.56, "RPBE": 0.48, "BEEF-vdW": 0.5, "r²SCAN+rVV10": 0.6, "range": "0.12 eV, 22% of their mean size", "signs": "agree"}, "in_rev-vdW-DF2": {"move_off_the_site_Å": 0.04, "height_over_the_clean_face's_outermost_atoms_Å": 0.04, "nearest_neighbours_Å": {"Ru": [2.63, 2.63, 2.65, 2.65, 2.66, 2.66], "Si": [2.83, 2.83, 2.95, 2.95]}, "bader_charge_e": 1.28, "largest_move_of_a_film_atom_Å": 0.13, "it_and_its_neighbours_Å": "Ti 0.00 0.00 0.04; Ru 1.50 2.15 -0.19; Ru -1.50 -2.15 -0.19; Ru -2.55 0.68 -0.17; Ru 2.55 -0.69 -0.17; Ru -0.50 1.38 -2.18; Ru 0.50 -1.38 -2.18; Si -0.97 2.66 0.07; Si 0.97 -2.66 0.07; Si 1.95 0.69 -2.07; Si -1.95 -0.69 -2.07"}}, {"site_under_the_outermost_atoms_Å": 2.1, "the_guest_lies": "in the site", "formation_energy_eV": {"rev-vdW-DF2": -1.1, "RPBE": -0.99, "BEEF-vdW": -1.04, "r²SCAN+rVV10": -1.23, "range": "0.24 eV, 22% of their mean size", "signs": "agree"}, "energy_over_that_at_4.2_Å_eV": {"rev-vdW-DF2": -0.11, "RPBE": -0.13, "BEEF-vdW": -0.13, "r²SCAN+rVV10": -0.14, "range": "0.03 eV, 24% of their mean size", "signs": "agree"}, "in_rev-vdW-DF2": {"move_off_the_site_Å": 0.03, "height_over_the_clean_face's_outermost_atoms_Å": -2.07, "nearest_neighbours_Å": {"Ru": [2.49, 2.49, 2.59, 2.59, 2.59, 2.59, 2.66, 2.66], "Si": [2.88, 2.88, 2.9, 2.9, 2.94, 2.94]}, "bader_charge_e": 1.33, "largest_move_of_a_film_atom_Å": 0.09, "it_and_its_neighbours_Å": "Ti 0.00 0.00 -2.07; Ru 0.51 -1.42 -0.10; Ru -0.51 1.42 -0.10; Ru 1.49 2.11 -2.20; Ru -1.49 -2.11 -2.20; Ru -2.49 0.70 -2.20; Ru 2.49 -0.70 -2.19; Ru 0.50 -1.40 -4.27; Ru -0.50 1.41 -4.27; Si -1.92 -0.68 -0.04; Si 1.92 0.68 -0.04; Si -0.97 2.73 -2.11; Si 0.97 -2.73 -2.11; Si 1.92 0.68 -4.18; Si -1.92 -0.68 -4.18"}}, {"site_under_the_outermost_atoms_Å": 4.2, "the_guest_lies": "in the site", "formation_energy_eV": {"rev-vdW-DF2": -0.99, "RPBE": -0.86, "BEEF-vdW": -0.91, "r²SCAN+rVV10": -1.09, "range": "0.23 eV, 24% of their mean size", "signs": "agree"}, "in_rev-vdW-DF2": {"move_off_the_site_Å": 0.03, "height_over_the_clean_face's_outermost_atoms_Å": -4.18, "nearest_neighbours_Å": {"Ru": [2.53, 2.53, 2.58, 2.58, 2.58, 2.58, 2.62, 2.62], "Si": [2.9, 2.9, 2.91, 2.91, 2.92, 2.93]}, "bader_charge_e": 1.32, "largest_move_of_a_film_atom_Å": 0.08, "it_and_its_neighbours_Å": "Ti 0.00 0.00 -4.18; Ru 0.50 -1.42 -2.15; Ru -0.50 1.42 -2.15; Ru -2.48 0.70 -4.24; Ru 2.48 -0.70 -4.24; Ru 1.49 2.11 -4.23; Ru -1.49 -2.11 -4.23; Ru 0.49 -1.41 -6.34; Ru -0.49 1.41 -6.34; Si -0.97 2.74 -4.21; Si 0.97 -2.74 -4.21; Si -1.93 -0.68 -2.11; Si 1.93 0.68 -2.11; Si 1.93 0.68 -6.27; Si -1.93 -0.68 -6.27"}}], "run_times": ["rev-vdW-DF2 single points on a crystal at several volumes in VASP, 3 runs (2 atoms): 370 to 539 s each on 16 vCPUs (AMD EPYC).", "RPBE single points on a crystal at several volumes in VASP, 3 runs (2 atoms): 23 to 63 s each on 16 vCPUs (AMD EPYC).", "BEEF-vdW single points on a crystal at several volumes in VASP, 3 runs (2 atoms): 395 to 542 s each on 16 vCPUs (AMD EPYC).", "r²SCAN+rVV10 single points on a crystal at several volumes in VASP, 3 runs (2 atoms): 89 to 367 s each on 16 vCPUs (AMD EPYC).", "a search with the learned potential PET-MAD, 4 runs (72 atoms): 34 to 69 s each on 16 vCPUs (AMD EPYC, Intel Xeon).", "rev-vdW-DF2 relaxation of a slab in VASP, with the learned potential PET-MAD choosing the steps, 5 runs (72 atoms): 768 to 1,225 s each on 16 vCPUs (AMD EPYC, Intel Xeon).", "rev-vdW-DF2 single point on a slab in VASP, with Bader's charges by critic2, 4 runs (72 atoms): 612 to 778 s each on 16 vCPUs (AMD EPYC).", "RPBE, BEEF-vdW and r²SCAN+rVV10 single points on a slab in VASP, 4 runs (72 atoms): 2,197 to 3,730 s each on 16 vCPUs (AMD EPYC).", "rev-vdW-DF2 test for spin in VASP, 4 runs (72 atoms): 1,535 to 4,299 s each on 16 vCPUs (AMD EPYC, Intel Xeon)."]}